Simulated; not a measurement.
{"formula": "BaAl4", "space_group": "I4/mmm", "property": "surface energy and work function", "of": {"face": "(0 0 1)", "terminations": ["Ba, with Al at 1.35 Å beneath it as cut", "Al, with 2 Al at 1.48 Å beneath it as cut"]}, "method": {"name": "r²SCAN on a slab", "program": "dft", "known_error": "In our r²SCAN tests, work functions were 0.2 eV too low on average and up to 0.7 (37 faces of 16 crystals), and five elements' mean surface energies within 21% of measurement; compounds' are untested."}, "notes": ["The surface stress is rough: in our test on one face of a metal, it went from 0.8 to 1.9 N/m with the mesh and the thickness.", "The cut breaks 38.3 Ba–Al (3.50 to 3.64 Å) and 4.8 Al–Al (2.70 Å) bonds per nm², for the two new faces together.", "The slab's two sides differ, so its energy and stress are their means, and any pair of numbers is in the order of the terminations.", "The slab is bare and stoichiometric. A learned potential (PET-OMat) chose its cut and starting positions, from which r²SCAN relaxed it, with its middle held. A reconstruction may have been missed, and no other thickness was tried."], "structure": {"cell": {"a": 4.57, "c": 11.315}, "sites": [["Ba", "2a", 0, 0, 0], ["Al", "4d", 0, 0.5, 0.25], ["Al", "4e", 0, 0, 0.3805]], "relaxed_in": "r²SCAN", "starting_structure": "a calculated one from the Materials Project", "slab": {"atoms": 15, "thickness_A": 17.0, "surface_cell": {"a": 4.57, "b": 4.57, "gamma": 90.0}}}, "values": {"mean_surface_energy_J_per_m2": 1.07, "work_function_eV": [1.94, 4.01], "mean_tensile_surface_stress_averaged_over_directions_N_per_m": 0.5, "outer_atoms_move_out_from_slab_middle_A": [{"Ba": -0.14}, {"Al": -0.14}]}, "ground_state": {"method": "r²SCAN", "program": "dft", "energy_above_hull_meV_per_atom": 0, "magnetic_order": "none"}, "notes_on_the_results": {"notes": ["Another cut of this face gives 1.03 J/m²."]}, "run_times": {"this_property": ["The learned potential PET-OMat, first guess at the structure, which DFT may not use (5 atoms): 7 s on 4 vCPUs (Intel Xeon).", "The learned potential PET-OMat, screening and relaxations of candidate slabs, 3 runs (at most 112 atoms): from 30 s (1 face) to 2.2 min (13 faces) on 16 vCPUs (Intel Xeon), summing to 3.3 min.", "r²SCAN relaxation in a fixed cell, 5 runs (cell with vacuum): from 11 s (15 atoms, 64 k-points, 4 steps) to 43 s (40 atoms, 24 k-points, 5 steps) on 16 vCPUs (AMD EPYC), summing to 2.5 min.", "r²SCAN single point, 6 runs: from 14 s (10 atoms, 972 k-points) to 47 s (40 atoms, 54 k-points, cell with vacuum) on 16 vCPUs, summing to 3.0 min.", "r²SCAN single point, 4 runs: from 15 s (5 atoms, 12×12×12 k-mesh) to 43 s (5 atoms, 2,304 k-points) on 4 vCPUs (AMD EPYC), summing to 1.9 min.", "Together these used 2.5 vCPU-hours.", "These runs were for 5 cuts of its faces together."]}}